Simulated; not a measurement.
{"formula": "Sr2Zn3Ga5", "space_group": "Ibam", "property": "orbital make-up of the electronic states", "method": {"name": "r²SCAN, with Löwdin's projections of the states", "program": "our DFT code", "known_error": "In our tests on 61 crystals, our DFT code and VASP agreed within 0.05 eV on a centre and 1 point on a share nine times in ten, but another choice of orbitals often changes a share by 10 to 60% of itself, and typically moves a centre by 0.1 eV, or by 0.3 for an early metal's d and 0.7 for a metal's p."}, "notes": ["Our DFT code projects the states on free atoms' orbitals, made orthogonal by Löwdin's method, and our own script averages over energy, so counts and shares are approximate.", "A shell's centre is the mean energy of the middle 80% of its filled states, over all its element's atoms, and its marks are the means around their 10% and 90% points. Its count includes its share of the bonds, so a formally empty shell has one too.", "In our tests against measurement (in arXiv:1505.05245 and arXiv:2007.11150), r²SCAN put the d states of Zn and Cd 1.6 to 3.2 eV too high.", "Energies are from the Fermi level, and states are counted down to −17 eV. A shell may have gaps between its marks, so its centre is a mean and needn't be a level. Weight in a distant band can pull a mark far out, and the centre too.", "Densities of states are of both spins, and are converged to about 5%, except beside narrow peaks and in dips. Those at the Fermi level are averaged over about 0.1 eV, so beside a steep edge they take in its tail.", "The rest of the states lies in shells that aren't named, such as most elements' outer s, or in no orbital, as between the atoms. Most metals' empty p shells aren't projected on, so their neighbours' counts and shares take in part of that weight.", "The empty d shell of Sr is projected on for the shares, and not for the counts.", "The d shell of Sr is wide enough to take in part of the neighbours' states, so its weight at the Fermi level can be too high."], "structure": {"cell": {"a": 10.907, "b": 12.183, "c": 6.093}, "sites": [["Sr", "8j", 0.2493, 0.3745, 0], ["Zn", "4a", 0, 0, 0.25], ["Zn", "8j", 0.1329, 0.6243, 0], ["Ga", "4b", 0.5, 0, 0.25], ["Ga", "8g", 0, 0.2484, 0.25], ["Ga", "8j", 0.1356, 0.1238, 0]], "relaxed_in": "r²SCAN", "starting_structure": "a calculated one from the Alexandria database"}, "values": {"filled_shells": {"Zn 3d": {"electrons_per_atom": 9.9, "centre_eV": -7.52, "lower_mark_eV": -7.8, "upper_mark_eV": -7.2}, "Ga 4s": {"electrons_per_atom": 1.3, "centre_eV": -6.27, "lower_mark_eV": -9.3, "upper_mark_eV": -2.2}, "Ga 4p": {"electrons_per_atom": 2.8, "centre_eV": -2.78, "lower_mark_eV": -7.3, "upper_mark_eV": -0.5}}, "states_at_the_fermi_level_per_eV_per_atom": 0.3, "mean_states_per_eV_per_atom_in_ranges_from_the_fermi_level": {"−1.5 to 0 eV": 0.42, "−0.3 to 0 eV": 0.33, "0 to 0.3 eV": 0.3, "0 to 1.5 eV": 0.23}, "shares_at_the_fermi_level_percent": {"Ga 4p": 59, "Sr 4d": 22, "Ga 4s": 7, "Zn 3d": 1, "the rest": 11}, "states_at_the_fermi_level_per_eV_per_atom_of_its_element": {"Sr 4d": 0.33, "Zn 3d": 0.013, "Ga 4s": 0.041, "Ga 4p": 0.35}}, "ground_state": {"method": "r²SCAN", "program": "our DFT code", "energy_above_hull_meV_per_atom": 5, "magnetic_order": "none"}, "notes_on_the_results": {"notes": ["Within 1.5 eV of the Fermi level the density of states, per eV and atom and averaged over about 0.1 eV, is highest (0.58) at the lower end of that range. Within 1.5 eV of the Fermi level it is lowest (0.16) at +1.20 eV."]}, "run_times": {"this_property": ["Our DFT code, r²SCAN single point with density of states, 2 runs (20 atoms, 7×7×7 k-mesh, 12×12×12 k-mesh for the density of states): 1.8 to 1.9 min each on 16 vCPUs (AMD EPYC).", "Of these, the runs added for the analysis of the shells (methods run: r²SCAN) used 31 vCPU-minutes.", "Of these, the runs added for the analysis of the Fermi level (methods run: r²SCAN) used 28 vCPU-minutes.", "A calculation may also rest on runs that weren't added for it."]}}